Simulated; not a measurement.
{"formula": "GaAlSb2", "space_group": "P-4m2", "property": "a dopant's or impurity's charge states, levels and formation energy", "of": {"defect": "interstitial Ti"}, "series": ["Guests between the atoms in GaAlSb2 (P-4m2)", "Ti between the atoms in different crystals"], "results": {"r²SCAN+rVV10": {"method": {"name": "r²SCAN+rVV10 supercell at one k-point, searched from several starting structures in PBEsol, corrected for its size, and set against HSE06's band edges, with the energies of the states that are stable or nearly so from a larger supercell of 96 atoms at four k-points", "program": "VASP 6.6.1 for the supercells and the alignment of the band edges, and our DFT code for the host's permittivities, gap in HSE06 and competing phases, with our own scripts for the search, the relaxations and the size correction", "known_error": "As it's run here, against 10 measured levels of interstitials (all in Si or Ge), this method was 0.08 eV off on average, or 7% of the gap (18% at worst), where guessing mid-gap is 27% off. Any that it didn't find in the gap (2) count as at its edge. That passed our mark. The tests of the method as it's run here weren't blind: the calculation, and our rules for which values count, were refined after results on those cases had been seen, though nothing was fitted to them. Formation energies were checked only for 8 interstitial 3d metals in Si, and were 0.43 eV (16%) from measured ones on average, and mostly too low.", "formation_energies": "They are VASP's, all lowered by 0.05 eV, which is our DFT code's difference from it on single points at a charge of +1, each with its own elements. That is because VASP's PAW files here are lighter."}, "values": {"host_band_gap_in_HSE06_eV": 1.09, "stable_charges": [2, 1, 0], "further_charges_may_be_stable": true, "transition_levels": [{"charges": "+2/+1", "above_valence_band_eV": 0.18, "below_conduction_band_eV": 0.91}, {"charges": "+1/0", "above_valence_band_eV": null, "below_conduction_band_eV": null}], "formation_energy_with_fermi_level_at_valence_band_top_eV": {"+4": 2.13, "+3": 1.73, "+2": 1.16, "+1": 1.34, "0": null}, "formation_energy_with_fermi_level_in_mid_gap_eV": 1.88, "growth_for_these_energies": {"favours_the_defect": "most", "chemical_potentials_from_elements_at_0_K_eV": {"Ti": -1.04}, "in_equilibrium_with": ["solid GaSb from the Materials Project", "solid TiSb₂ from the Materials Project", "solid TiGa₂ from the Materials Project"]}, "unpaired_electrons": {"+2": 2, "+1": 3}, "capture_of_a_carrier": {"check_of_the_relaxation_energy": {"method": "r²SCAN+rVV10 in VASP, on its own structures, corrected for each cell's size", "in_the_first_supercell_at_one_k_point_eV": 0.06, "in_96_atoms_with_four_k_points_eV": 0.08}, "charge_before": 2, "captures": "electron", "zero_phonon_line_eV": 0.91, "relaxation_energy_eV": 0.06, "mean_phonon_energy_meV": null, "huang_rhys_factor": null, "classical_barrier_to_nonradiative_capture_eV": null, "emission_peak_if_radiative_eV": 0.85, "emission_width_at_300_K_eV": 0.13}}, "bader_charges": {"method": "Bader's partition of r²SCAN+rVV10's density in our DFT code, on VASP's structures and spins, in units of e. They are usually much smaller than formal charges.", "by_the_cell's_charge": {"+2": {"guest": 1.15, "nearest_neighbours": [{"element": "Ga", "count": 2, "mean_charge": 0.26, "in_the_perfect_crystal": 0.4}, {"element": "Al", "count": 2, "mean_charge": 1.73, "in_the_perfect_crystal": 1.84}, {"element": "Sb", "count": 6, "mean_charge": -1.12, "in_the_perfect_crystal": -1.12}]}, "+1": {"guest": 1.01, "nearest_neighbours": [{"element": "Ga", "count": 2, "mean_charge": 0.25, "in_the_perfect_crystal": 0.4}, {"element": "Al", "count": 2, "mean_charge": 1.73, "in_the_perfect_crystal": 1.84}, {"element": "Sb", "count": 6, "mean_charge": -1.16, "in_the_perfect_crystal": -1.12}]}}}, "second_code": {"method": "Our DFT code repeated the stable states in r²SCAN+rVV10 as single points on VASP's structures and spins, with its own PAW files and its own energies of the elements. It then searched each for a lower electronic state, with the spin free and the atoms held. The structures, the band edges, any change in a larger supercell and any hydrogen-like estimate are taken from the first calculation, so those aren't checked.", "levels_above_valence_band": {"(+2/+1)": {"VASP_eV": 0.18, "dft_eV": 0.2, "difference_as_percent_of_the_gap": 1.7}}, "formation_energy_from_the_elements_in_mid_gap": {"VASP_eV": 0.9, "dft_eV": 0.85, "difference_as_percent": -6.1}, "search_by_charge": {"+2": "It found no state more than 0.05 eV lower.", "+1": "It found no state more than 0.05 eV lower."}}}, "HSE06": {"method": {"name": "HSE06 supercell at one k-point, with the atoms relaxed from where r²SCAN+rVV10 left them after a search in PBEsol, and corrected for its size, with r²SCAN+rVV10's changes of energy in a larger supercell of 96 atoms at four k-points", "program": "Our DFT code, after the semilocal runs in VASP 6.6.1, with our own scripts for the search, the relaxations and the size correction", "known_error": "As it's run here, against 9 measured levels of interstitials (all in Si or Ge), this method was 0.13 eV off on average, or 12% of the gap (28% at worst), where guessing mid-gap is 26% off. Any that it didn't find in the gap (2) count as at its edge. That missed our pass mark, since it lacked over a fifth of the levels. It gave no value for 1 more. The tests of the method as it's run here weren't blind: the calculation, and our rules for which values count, were refined after results on those cases had been seen, though nothing was fitted to them."}, "values": {"host_band_gap_eV": 1.09, "stable_charges": [2, 1, 0], "further_charges_may_be_stable": true, "transition_levels": [{"charges": "+2/+1", "above_valence_band_eV": 0.24, "below_conduction_band_eV": 0.85}, {"charges": "+1/0", "above_valence_band_eV": null, "below_conduction_band_eV": null}], "capture_of_a_carrier": {"check_of_the_relaxation_energy": {"method": "r²SCAN+rVV10 in VASP, on its own structures, corrected for each cell's size", "in_the_first_supercell_at_one_k_point_eV": 0.06, "in_96_atoms_with_four_k_points_eV": 0.08}, "charge_before": 2, "captures": "electron", "zero_phonon_line_eV": 0.85, "relaxation_energy_eV": 0.07, "mean_phonon_energy_meV": null, "huang_rhys_factor": null, "classical_barrier_to_nonradiative_capture_eV": null, "emission_peak_if_radiative_eV": 0.78, "emission_width_at_300_K_eV": 0.14}}}, "DD-RSH-CAM": {"method": {"name": "DD-RSH-CAM supercell at one k-point, with the atoms relaxed from where r²SCAN+rVV10 left them after a search in PBEsol, and corrected for its size, with r²SCAN+rVV10's changes of energy in a larger supercell of 96 atoms at four k-points", "program": "Our DFT code, after the semilocal runs in VASP 6.6.1, with our own scripts for the search, the relaxations and the size correction", "known_error": "As it's run here, against 9 measured levels of interstitials (all in Si or Ge), this method was 0.23 eV off on average, or 20% of the gap (54% at worst), and mostly too high, where guessing mid-gap is 26% off. Any that it didn't find in the gap (2) count as at its edge. That missed our pass mark, since it lacked over a fifth of the levels. It gave no value for 1 more. The tests of the method as it's run here weren't blind: the calculation, and our rules for which values count, were refined after results on those cases had been seen, though nothing was fitted to them."}, "values": {"host_band_gap_eV": 1.16, "stable_charges": [2, 1, 0], "further_charges_may_be_stable": true, "transition_levels": [{"charges": "+2/+1", "above_valence_band_eV": 0.41, "below_conduction_band_eV": 0.75}, {"charges": "+1/0", "above_valence_band_eV": null, "below_conduction_band_eV": null}], "capture_of_a_carrier": {"check_of_the_relaxation_energy": {"method": "r²SCAN+rVV10 in VASP, on its own structures, corrected for each cell's size", "in_the_first_supercell_at_one_k_point_eV": 0.06, "in_96_atoms_with_four_k_points_eV": 0.08}, "charge_before": 2, "captures": "electron", "zero_phonon_line_eV": 0.75, "relaxation_energy_eV": 0.07, "mean_phonon_energy_meV": null, "huang_rhys_factor": null, "classical_barrier_to_nonradiative_capture_eV": null, "emission_peak_if_radiative_eV": 0.68, "emission_width_at_300_K_eV": 0.14}}}}, "agreement": "The functionals r²SCAN+rVV10, HSE06 and DD-RSH-CAM agree that this defect can turn positive (a donor level), and that it is stable at a charge of +2, +1 and 0. A level counts here however deep it is, and needn't dope the crystal. Further charges may be stable in each. The one level that can be compared is (+2/+1): r²SCAN+rVV10, HSE06 and DD-RSH-CAM put it 17%, 22% and 35% of the way up their gaps, and differ by 18% of the gap. Levels that aren't settled in r²SCAN+rVV10, HSE06 and DD-RSH-CAM are left out of this comparison, and may differ more. These results aren't independent: the hybrids start from r²SCAN+rVV10's structures and spins, or from each other's, and try no other charge, and r²SCAN+rVV10 takes HSE06's band edges.", "formation_energy_from_the_elements_in_mid_gap": {"about": "The guest comes from its element at 0 K, and any atom that it replaces returns to its own, so no compound limits their chemical potentials. The Fermi level is in the middle of HSE06's gap, and each method has its own lowest charge there. The elements have r²SCAN's structures and magnetic orders in each method, but for weak moments and moves worth under 0.05 eV, and any change that r²SCAN found in a larger supercell is added in each. Unless it's noted otherwise, the r²SCAN and rev-vdW-DF2 values are VASP's, shifted by our DFT code's difference from it on single points in r²SCAN. The HSE06 value comes from the same code and supercells as its levels, with no dispersion forces. The rev-vdW-DF2 value comes from single points in VASP on r²SCAN's structures and spins, at each charge within 0.5 eV of the lowest in r²SCAN. HSE06's and rev-vdW-DF2's formation energies haven't been checked against measurements.", "r²SCAN+rVV10": {"program": "VASP, shifted towards our DFT code", "charge": 1, "energy_eV": 0.85}, "HSE06": {"no_value": "It isn't settled in this method."}, "rev-vdW-DF2": {"program": "VASP, shifted towards our DFT code", "charge": 1, "energy_eV": 1.24}, "agreement": {"on_the_sign": "they agree", "spread_eV": 0.39, "spread_as_percent_of_the_mean_size": 37}}, "explaining_quantities": {"about": "These are for the first supercell, and the charges that came out stable, except those whose energy is only an estimate. Each functional relaxes from the last one's structure, and stops once it's predicted to gain under 8 meV more (16 in r²SCAN, after its first step), so distances may be a few hundredths of an Å off its own minimum, or still the last one's. One k-point can split bonds that should be equal, by as much as 6% for a soft centre in a narrow gap, and so a splitting of that size doesn't show a real distortion. A guest's move off its site may be false too. Orbitals are Kohn–Sham ones at the supercell's one k-point, which misses the band edges, and count from that functional's own valence-band top with no correction for the cell's charge, so they aren't transition levels. The nearest atoms needn't all be bonded.", "host_band_edges_on_r²SCAN+rVV10's_structure_with_the_mean_potentials_aligned": {"r²SCAN+rVV10": {"valence_band_top_eV": 0.0, "conduction_band_bottom_eV": 0.73}, "HSE06": {"valence_band_top_eV": -0.23, "conduction_band_bottom_eV": 0.86}}, "host_static_permittivity_in_r²SCAN_principal_values": [13.6, 13.6, 13.6], "r²SCAN+rVV10": {"moments_and_shares": "within VASP's atomic spheres", "by_charge": {"+2": {"nearest_atoms_Å": {"Ga": [2.75, 2.78], "Al": [2.8, 2.81], "Sb": [3.01, 3.04, 3.07, 3.08, 3.1, 3.14]}, "largest_move_of_a_host_atom_Å": 0.17, "the_cell's_moment_μB": 2, "moment_on_the_guest_μB": 1.45, "highest_filled_orbital": {"eV": -0.21, "percent_on_the_guest": 29}, "lowest_empty_orbital": {"eV": 0.34, "percent_on_the_guest": 71}}, "+1": {"nearest_atoms_Å": {"Ga": [2.71, 2.71], "Al": [2.8, 2.8], "Sb": [3.06, 3.08, 3.08, 3.08, 3.08, 3.13]}, "largest_move_of_a_host_atom_Å": 0.11, "the_cell's_moment_μB": 3, "moment_on_the_guest_μB": 1.77, "highest_filled_orbital": {"eV": 0.24, "percent_on_the_guest": 67}, "lowest_empty_orbital": {"eV": 1.17, "percent_on_the_guest": 28}}}}, "HSE06": {"moments_and_shares": "Hirshfeld's and Voronoi's, in our DFT code", "by_charge": {"+2": {"nearest_atoms_Å": {"Ga": [2.78, 2.8], "Al": [2.81, 2.82], "Sb": [3.0, 3.04, 3.06, 3.07, 3.08, 3.13]}, "largest_move_of_a_host_atom_Å": 0.19, "the_cell's_moment_μB": 2, "moment_on_the_guest_μB": 1.58, "highest_filled_orbital": {"eV": -0.28, "percent_on_the_guest": 3}, "lowest_empty_orbital": {"eV": 0.99, "percent_on_the_guest": 42}}, "+1": {"nearest_atoms_Å": {"Ga": [2.72, 2.72], "Al": [2.8, 2.8], "Sb": [3.06, 3.07, 3.07, 3.07, 3.08, 3.12]}, "largest_move_of_a_host_atom_Å": 0.12, "the_cell's_moment_μB": 3, "moment_on_the_guest_μB": 1.96, "highest_filled_orbital": {"eV": 0.17, "percent_on_the_guest": 46}, "lowest_empty_orbital": {"eV": 1.6, "percent_on_the_guest": 10}}}}, "DD-RSH-CAM": {"moments_and_shares": "Hirshfeld's and Voronoi's, in our DFT code", "by_charge": {"+2": {"nearest_atoms_Å": {"Ga": [2.79, 2.82], "Al": [2.82, 2.83], "Sb": [3.01, 3.04, 3.06, 3.06, 3.08, 3.12]}, "largest_move_of_a_host_atom_Å": 0.21, "the_cell's_moment_μB": 2, "moment_on_the_guest_μB": 1.63, "highest_filled_orbital": {"eV": -0.28, "percent_on_the_guest": 2}, "lowest_empty_orbital": {"eV": 1.19, "percent_on_the_guest": 31}}, "+1": {"nearest_atoms_Å": {"Ga": [2.73, 2.73], "Al": [2.8, 2.8], "Sb": [3.07, 3.07, 3.07, 3.07, 3.07, 3.11]}, "largest_move_of_a_host_atom_Å": 0.12, "the_cell's_moment_μB": 3, "moment_on_the_guest_μB": 2.0, "highest_filled_orbital": {"eV": 0.11, "percent_on_the_guest": 46}, "lowest_empty_orbital": {"eV": 1.62, "percent_on_the_guest": 8}}}}}, "structure": {"host": {"relaxed_in": "r²SCAN+rVV10", "relaxed_by": "our DFT code", "cell": {"a": 4.338, "c": 6.129}, "sites": [["Ga", "1a", 0, 0, 0], ["Al", "1c", 0.5, 0.5, 0.5], ["Sb", "2g", 0, 0.5, 0.2487]], "starting_structure": "an ordered model of a disordered alloy, made by putting other elements into a structure from the Materials Project or the Crystallography Open Database and relaxing it with the learned potential PET-OMat"}, "defect_in_r²SCAN+rVV10": {"supercell_vectors_Å": [[-4.338, -8.677, -6.129], [4.338, -8.677, 6.129], [-8.677, 4.338, 6.129]], "the_16_nearest_atoms_from_the_guest_by_charge_Å": {"+2": [["Ga", -2.29, -0.01, -1.52], ["Ga", 2.3, 0.02, -1.56], ["Al", 0.02, 2.25, 1.66], ["Al", -0.03, -2.25, 1.68], ["Sb", 0.0, 0.0, -3.01], ["Sb", 2.14, -2.16, 0.04], ["Sb", -2.15, 2.18, 0.05], ["Sb", 2.18, 2.18, 0.02], ["Sb", -2.2, -2.18, 0.07], ["Sb", 0.0, 0.01, 3.14], ["Al", 0.0, -2.2, -4.53], ["Al", 0.0, 2.2, -4.54], ["Ga", 2.12, -4.36, -1.47], ["Ga", -2.16, -4.36, -1.47], ["Ga", -2.13, 4.37, -1.47], ["Al", 4.33, -2.14, 1.59]], "+1": [["Ga", -2.24, 0.0, -1.52], ["Ga", 2.23, -0.01, -1.54], ["Al", 0.02, 2.25, 1.66], ["Al", 0.0, -2.25, 1.67], ["Sb", -0.02, 0.0, -3.06], ["Sb", 2.15, -2.2, 0.06], ["Sb", -2.16, 2.19, 0.08], ["Sb", 2.17, 2.19, 0.05], ["Sb", -2.18, -2.18, 0.08], ["Sb", 0.01, 0.01, 3.13], ["Al", 0.0, -2.2, -4.54], ["Al", 0.0, 2.2, -4.55], ["Ga", -2.15, -4.34, -1.45], ["Ga", -2.14, 4.35, -1.46], ["Ga", 2.14, -4.36, -1.48], ["Ga", 2.15, 4.35, -1.49]]}}}, "notes": {"on all the methods": ["Charges from +4 to −2 were calculated, in a supercell of 48 atoms whose images lie 11.5 Å apart. There, at one mean-value k-point, away from Γ, VASP relaxed 133 defect structures with PBEsol, and then, with r²SCAN+rVV10, the best at each charge that the defect held. A relaxation stops, often at its first step in the second functional, once it is predicted to gain under 4 meV more in the first or 8 meV in the second (16 after its first step), and that gain is counted. One that runs out of steps may have up to 50 meV left. The size correction (after Kumagai and Oba) uses a static permittivity of 13.6. Of the structures in PBEsol, 84 began from random places, at charges of +3, +2, +1 and 0. An earlier best structure at each such charge was also relaxed further in PBEsol, towards a tolerance of 0.2 meV. Where PBEsol left other forms near the best there, the lowest few were relaxed in r²SCAN+rVV10 too. Last, three in PBEsol began from the best structure of a nearby charge. That stage found no clearly lower state that is counted.", "Only its likeliest places and some random ones were calculated, so a lower one may have been missed.", "A guest that takes a host atom's site, and leaves that atom between the others, can count as this defect too, but the search often misses such forms. The values aren't compared with those of the two as separate defects, which may cost less.", "Only the nearest neighbours are listed, so longer bonds may be left out.", "Every value leaves out spin–orbit coupling, which in r²SCAN+rVV10 narrows the host's gap by 0.21 eV (28%).", "The host was relaxed with its symmetry kept. On a coarser k-mesh that both codes took, VASP's gap with the supercell's PAW files differs from our DFT code's in HSE06 by +0.032 eV (+2.9%), and in DD-RSH-CAM by +0.132 eV (+11.2%). The conduction-band bottom is set by our DFT code's gap, so depths below it from VASP's cells would change by as much against VASP's own.", "DD-RSH-CAM's share of exact exchange comes from the electronic permittivity in r²SCAN, and wasn't made self-consistent. Fitted to the screening in the random-phase approximation on r²SCAN's bands, its inverse range is 1.15 Å⁻¹.", "The search can still miss a lower structure. In 91 settled defects of a random sample, twelve further random starting structures at each charge that they held lowered the least energy at some Fermi level by over 0.1 eV in 11, in r²SCAN's first supercell. The median of those falls was 0.4 eV (17% of the gap), and the largest 1.9 eV. Counting unstable charges too, 27 of 424 states fell by over 0.1 eV. This record's search had one more round than was tested there, and how often that still misses a structure wasn't measured.", "To scale any error here, 0.1 eV is 9.1% of this crystal's gap in HSE06. The tests and other runs of ours that the methods' notes cite mostly used earlier builds of the programs."], "on r²SCAN+rVV10": ["Aligned by the mean electrostatic potential, HSE06's valence-band top lies 0.23 eV below r²SCAN+rVV10's, and its conduction-band bottom 0.13 eV above r²SCAN+rVV10's, whose gap is 0.73 eV with the supercell's settings. Unless it is said below, a deep level stays put while those edges move, so its depth changes by that edge's shift.", "With r²SCAN+rVV10, VASP also relaxed the states that are stable or nearly so in a larger supercell, of 96 atoms whose images lie 15.0 Å apart, and corrected them likewise. That changed their energies by +0.04 eV at +2 and +0.03 eV at +1. In that cell they and the perfect crystal were last relaxed with four k-points in place of one, which by itself changed their energies by up to 0.03 eV. One more state was run in that cell, but at a charge of 0 in a form that isn't r²SCAN+rVV10's stable one, a carrier that was held in the first cell didn't stay localised there by our test, which can be too strict, so its energy is less sure. The results include those changes, while the structures and the relaxation that follows a capture are the first cell's. Any other charge takes the change of the nearest one that was repeated. Counting from the valence-band top, the first cell alone gave (+2/+1) at 0.18 eV; (+1/0) not settled.", "The level (+1/0) isn't given: a further electron may well be held like the one before it, but this method can't show how deeply. It isn't known whether the defect can turn negative.", "At a charge of +2, with two unpaired electrons and 91% of the atoms' spin on one Ti, it has 2 Ga at 2.75 to 2.78 Å, 2 Al at 2.80 Å and 6 Sb at 3.01 to 3.14 Å. At a charge of +1, with three unpaired electrons and 86% of the atoms' spin on one Ti, it has 2 Ga at 2.71 Å, 2 Al at 2.80 Å and 6 Sb at 3.06 to 3.13 Å.", "These energies put the crystal 4 meV per atom above its competing phases of other formulas, which is within the functional's error, so it is taken as level with them, which narrows the chemical potentials' range or fixes them. From its element at 0 K, whatever else that would form, it costs 1.04 eV less.", "At a charge of +2 the defect can capture an electron from the conduction-band bottom, which frees 0.91 eV. The atoms then move, by 1.7 amu^½ Å in mass-weighted distance, and give 0.06 eV to phonons, so the emission peaks at 0.85 eV. They relax too little within the cell for the phonons' energy to be told from noise, but by a classical estimate the band is 0.13 eV wide at half its height at 300 K. As it came, that energy is 23 meV, for a Huang–Rhys factor of 2.5, which is only for information. The two states' parabolas cross 3.2 eV up, which is the classical barrier to capture without light. Any error in HSE06's gap passes into these energies. This isn't the light of a transition within Ti's own d or f shells, which wasn't calculated. With so little relaxation the barrier can't be told from noise either. In our tests of an earlier version of this method in GaN, emission peaks were 0.15 to 0.9 eV too low, or 4 to 26% of its gap.", "Where Ti has a partly filled d or f shell, its levels are less sure, since r²SCAN misplaces such a shell. That near the valence-band top, and at so high a charge, (+2/+1) may not lie in the gap at all, given the error of the correction for the cell's size.", "These further numbers aren't settled. By r²SCAN+rVV10's own states, at +4, +3, +2, +1, 0, −1 and −2, (+1/0) lies 0.10 eV inside the conduction band.", "These numbers aren't settled, and are only for information. With the Fermi level at the valence-band top, the formation energy came out at 2.42 eV or less at a charge of 0. A bound isn't a run's energy, but that of the next charge with a weakly bound carrier added.", "With the Fermi level at the valence-band top, the formation energy is 4.03 eV at a charge of −1 and 5.96 eV at −2. By these runs those charges are never stable, and in a larger cell the defect may not keep them.", "At a charge of +4 and +3, where it isn't stable, the last carriers may be the band's own, which only so small a cell holds near the defect. The size correction reaches 2.2 eV in the first supercell, so the energy at a charge of +4 is less sure. The level (+2/+1) lies inside r²SCAN's own valence band, and would leave the gap if it moved with that edge to HSE06's.", "The chemical potentials rest on energies at 0 K in r²SCAN+rVV10, by our DFT code, of the elements, the host and any competing phases, each relaxed within its symmetry and searched for lower magnetic states in small cells. Those phases were picked from lists of known and predicted crystals by earlier calculations and learned potentials' estimates, so one may have been missed. Unmeasured cells that seem to be only the host with a little of the guest weren't counted."], "on HSE06": ["Our DFT code then relaxed the perfect cell and eight of the defect's structures in HSE06, on the same lattice but without dispersion forces. The perfect cell's atoms moved by up to 0.01 Å, which gained 0.00 eV, and the defect's structures were given the same moves beforehand. The valence-band top and the gap of 1.09 eV are HSE06's by our DFT code for the crystal's own cell, whose atoms were relaxed likewise, but on a k-mesh and with its symmetry kept. That hardly changed the gap.", "At each structure's end our DFT code searched for a lower electronic state, with the net spin free. The atoms were held in that search, so it can miss a state that is lower only once they have moved. For the states that count it found none more than 0.03 eV lower.", "With r²SCAN+rVV10, VASP also relaxed the states that are stable or nearly so in a larger supercell, of 96 atoms whose images lie 15.0 Å apart, and corrected them likewise. That changed their energies by +0.04 eV at +2 and +0.03 eV at +1. In that cell they and the perfect crystal were last relaxed with four k-points in place of one, which by itself changed their energies by up to 0.03 eV. One more state was run in that cell, but at a charge of 0 in a form that isn't r²SCAN+rVV10's stable one, a carrier that was held in the first cell didn't stay localised there by our test, which can be too strict, so its energy is less sure. HSE06 wasn't run in that cell, and its energies at those charges are given the same changes. Any other charge takes the change of the nearest one that was repeated.", "As the Fermi level rises through the gap, the defect's charge goes from +2 to +1, then 0. (+2/+1) lies 0.24 eV above the valence-band top and 0.85 eV below the conduction-band bottom. (+1/0) isn't settled: at a charge of 0, a further electron may well be held like the one before it, but this method can't show by how much. It isn't known whether the defect can turn negative.", "Counting from the valence-band top, the study from r²SCAN+rVV10's energies, in the same gap, has (+2/+1) at 0.18 eV; (+1/0) not settled.", "At a charge of +2, with two unpaired electrons and 78% of the atoms' spin on one Ti, it has 2 Ga at 2.78 to 2.80 Å, 2 Al at 2.82 Å and 6 Sb at 3.00 to 3.13 Å. At a charge of +1, with three unpaired electrons and 65% of the atoms' spin on one Ti, it has 2 Ga at 2.72 Å, 2 Al at 2.80 Å and 6 Sb at 3.06 to 3.12 Å.", "In HSE06 some of the charge is in a band at a charge of +3, so that state is left out.", "The defect's own relaxation in HSE06 gained 0.01 eV at +4, 0.01 eV at +2, 0.00 eV at +1, 0.01 eV at 0, 0.01 eV at −1 and 0.01 eV at −2.", "At a charge of +2 the defect can capture an electron from the conduction-band bottom, which frees 0.85 eV. The atoms then move, by 1.8 amu^½ Å in mass-weighted distance, and give 0.07 eV to phonons, so the emission peaks at 0.78 eV. They relax too little within the cell for the phonons' energy to be told from noise, but by a classical estimate the band is 0.14 eV wide at half its height at 300 K. As it came, that energy is 24 meV, for a Huang–Rhys factor of 2.8, which is only for information. The two states' parabolas cross 2.2 eV up, which is the classical barrier to capture without light. Any error in HSE06's gap passes into these energies. This isn't the light of a transition within Ti's own d or f shells, which wasn't calculated. With so little relaxation the barrier can't be told from noise either. This hybrid's light, as it's calculated here, wasn't checked against measurement.", "Where Ti has a partly filled d or f shell, its levels are less sure, since its starting structures and spins come from semilocal functionals, and a hybrid too can misplace such a shell. That near the valence-band top, and at so high a charge, (+2/+1) may not lie in the gap at all, given the error of the correction for the cell's size.", "These further numbers aren't settled. By HSE06's own states, at +4, +3, +2, +1, 0, −1 and −2, (+1/0) lies 0.20 eV inside the conduction band."], "on DD-RSH-CAM": ["Our DFT code then relaxed the perfect cell and eight of the defect's structures in DD-RSH-CAM, on the same lattice but without dispersion forces. The perfect cell's atoms moved by up to 0.02 Å, which gained 0.02 eV, and the defect's structures were given the same moves beforehand. The valence-band top and the gap of 1.16 eV are DD-RSH-CAM's by our DFT code for the crystal's own cell, whose atoms were relaxed likewise, but on a k-mesh and with its symmetry kept. That narrowed the gap by 0.01 eV. DD-RSH-CAM's share of exact exchange falls from 100% at short range to 8% at long range, which is the inverse of the crystal's electronic permittivity, and is half way between at 0.4 Å.", "At each structure's end our DFT code searched for a lower electronic state, with the net spin free. The atoms were held in that search, so it can miss a state that is lower only once they have moved. At a charge of +4 it found a state 0.04 eV lower, with a net moment of 0.0 μB, which isn't counted, since a carrier is in a band or a wide orbital there, which gains too much by exchange with itself in so small a cell. At a charge of −2 it found a state 0.19 eV lower, with a net moment of 0.0 μB, which isn't counted, since a carrier is in a band or a wide orbital there, which gains too much by exchange with itself in so small a cell.", "With r²SCAN+rVV10, VASP also relaxed the states that are stable or nearly so in a larger supercell, of 96 atoms whose images lie 15.0 Å apart, and corrected them likewise. That changed their energies by +0.04 eV at +2 and +0.03 eV at +1. In that cell they and the perfect crystal were last relaxed with four k-points in place of one, which by itself changed their energies by up to 0.03 eV. One more state was run in that cell, but at a charge of 0 in a form that isn't r²SCAN+rVV10's stable one, a carrier that was held in the first cell didn't stay localised there by our test, which can be too strict, so its energy is less sure. DD-RSH-CAM wasn't run in that cell, and its energies at those charges are given the same changes. Any other charge takes the change of the nearest one that was repeated.", "As the Fermi level rises through the gap, the defect's charge goes from +2 to +1, then 0. (+2/+1) lies 0.41 eV above the valence-band top and 0.75 eV below the conduction-band bottom. (+1/0) isn't settled: at a charge of 0, a further electron may well be held like the one before it, but this method can't show by how much. It isn't known whether the defect can turn negative.", "Counting from the valence-band top, the study from r²SCAN+rVV10's energies, in HSE06's gap of 1.1 eV, has (+2/+1) at 0.18 eV; (+1/0) not settled. That puts (+2/+1) 0.91 eV below HSE06's conduction-band bottom.", "At a charge of +2, with two unpaired electrons and 81% of the atoms' spin on one Ti, it has 2 Ga at 2.79 to 2.82 Å, 2 Al at 2.82 Å and 6 Sb at 3.01 to 3.12 Å. At a charge of +1, with three unpaired electrons and 66% of the atoms' spin on one Ti, it has 2 Ga at 2.73 Å, 2 Al at 2.80 Å and 6 Sb at 3.07 to 3.11 Å.", "In DD-RSH-CAM some of the charge is in a band at a charge of +3, so that state is left out.", "The defect's own relaxation in DD-RSH-CAM gained 0.01 eV at +4, 0.03 eV at +2, 0.01 eV at +1, 0.01 eV at 0, 0.02 eV at −1 and 0.01 eV at −2.", "At a charge of +2 the defect can capture an electron from the conduction-band bottom, which frees 0.75 eV. The atoms then move, by 1.9 amu^½ Å in mass-weighted distance, and give 0.07 eV to phonons, so the emission peaks at 0.68 eV. They relax too little within the cell for the phonons' energy to be told from noise, but by a classical estimate the band is 0.14 eV wide at half its height at 300 K. As it came, that energy is 25 meV, for a Huang–Rhys factor of 2.9, which is only for information. The two states' parabolas cross 1.6 eV up, which is the classical barrier to capture without light. Any error in DD-RSH-CAM's gap passes into these energies. This isn't the light of a transition within Ti's own d or f shells, which wasn't calculated. With so little relaxation the barrier can't be told from noise either. This hybrid's light, as it's calculated here, wasn't checked against measurement.", "Where Ti has a partly filled d or f shell, its levels are less sure, since its starting structures and spins come from semilocal functionals, and a hybrid too can misplace such a shell.", "These further numbers aren't settled. By DD-RSH-CAM's own states, at +4, +3, +2, +1, 0, −1 and −2, (+1/0) lies 0.16 eV inside the conduction band."]}, "run_times": ["HSE06 single point, with a search for lower states, in our DFT code, 2 runs (48 to 49 atoms): 226 to 322 s each on 8 vCPUs (AMD EPYC, Intel Xeon).", "HSE06 relaxation, with a search for lower states, in our DFT code, 9 runs (48 to 49 atoms): 96 to 988 s each on 8 vCPUs (AMD EPYC, Intel Xeon).", "HSE06 band edges of the host in our DFT code, 2 runs (4 atoms): 9 to 13 s each on 16 vCPUs (AMD EPYC, Intel Xeon).", "HSE06 relaxation of the host's own cell in our DFT code (4 atoms): 20 s on 8 vCPUs (Intel Xeon).", "DD-RSH-CAM single point, with a search for lower states, in our DFT code, 2 runs (48 to 49 atoms): 326 to 474 s each on 8 vCPUs (Intel Xeon).", "DD-RSH-CAM relaxation, with a search for lower states, in our DFT code, 9 runs (48 to 49 atoms): 146 to 1,700 s each on 8 vCPUs (AMD EPYC, Intel Xeon).", "DD-RSH-CAM band edges of the host in our DFT code, 2 runs (4 atoms): 12 s each on 16 vCPUs (AMD EPYC).", "DD-RSH-CAM relaxation of the host's own cell in our DFT code (4 atoms): 11 s on 8 vCPUs (AMD EPYC).", "HSE06 single point of a reference in our DFT code (2 atoms): 21 s on 8 vCPUs (AMD EPYC).", "r²SCAN+rVV10 single point, with a search for lower states, in our DFT code, 3 runs (48 to 49 atoms): 51 to 115 s each on 8 vCPUs (AMD EPYC, Intel Xeon).", "r²SCAN+rVV10 single point of a reference in our DFT code (2 atoms): 5 s on 8 vCPUs (AMD EPYC)."]}